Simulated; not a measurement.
{"formula": "Sr2SnS4", "space_group": "Ama2", "property": "Seebeck coefficient against doping and temperature", "of": {"carriers": "electrons"}, "method": {"name": "Boltzmann equation at a constant relaxation time, on r²SCAN's bands with spin–orbit coupling and without rVV10", "program": "The DFT code and BoltzTraP2 26.3.1", "known_error": "In our only tests with gaps over 1 eV in r²SCAN, on three oxides and TiCoSb, whose gaps reach 2.2 eV, it fell short of all 14 measured coefficients, typically by a third. Our checks add no k-points between the lines that a note describes, so a value can occasionally be off by several times what they show, above all where many bands cross near an edge, as in a supercell."}, "notes": ["Each mass is that of one parabolic band with as many electrons and the same conductivity or Seebeck coefficient.", "The values without an axis are for grains of all orientations side by side.", "While one sign of carrier conducts, the coefficient depends on how the relaxation time changes with energy, and not on its length. The second set of values has scattering in proportion to the density of states, which in doped crystals missed measurements by more, nearly always falling short, and sometimes had the wrong sign.", "The highest power factor is sought among the dopings of 10¹⁷ to 10²¹ per cm³ that give the coefficient the carriers' own sign, and leave the Fermi level within 0.5 eV of the gap.", "Doping only moves the Fermi level in the static crystal's bands, which is crude at 10²¹ per cm³. Phonon drag and polarons are left out, and whether the crystal can be so doped or so heated isn't calculated.", "The remaining notes are on the crystal's structure and ground state.", "The gap in r²SCAN+rVV10 is typically 20 to 30% too narrow, by our tests."], "structure": {"cell": {"a": 9.981, "b": 10.312, "c": 7.269}, "sites": [["Sr", "4a", 0, 0, 0], ["Sr", "4b", 0.25, 0.1912, 0.4607], ["Sn", "4b", 0.25, 0.2773, 0.9725], ["S", "4b", 0.25, 0.0701, 0.8145], ["S", "4b", 0.25, 0.4396, 0.7378], ["S", "8c", 0.0546, 0.2742, 0.1646]], "relaxed_in": "r²SCAN+rVV10", "starting_structure": "a measured one from the Crystallography Open Database"}, "values": {"net_doping_per_cm3": [1e+18, 1e+19, 1e+20, 1e+21], "seebeck_coefficient_microvolt_per_K": {"300 K": [-411, -221, -76, -44], "600 K": [-536, -341, -169, -72], "900 K": [-636, -438, -250, -101]}, "seebeck_coefficient_with_scattering_by_density_of_states_microvolt_per_K": {"300 K": [-353, -163, -16, 108], "600 K": [-461, -265, -85, 63], "900 K": [-553, -355, -162, 12]}, "seebeck_coefficient_by_axis_microvolt_per_K": {"a": {"300 K": [-409, -218, -69, -33], "600 K": [-526, -331, -157, -59], "900 K": [-624, -426, -237, -90]}, "b": {"300 K": [-407, -216, -69, -65], "600 K": [-532, -337, -167, -84], "900 K": [-636, -439, -252, -108]}, "c": {"300 K": [-416, -226, -84, -38], "600 K": [-545, -349, -177, -72], "900 K": [-642, -445, -256, -103]}}, "conductivity_over_relaxation_time_1e18_per_ohm_m_s": {"300 K": [0.046, 0.44, 3.2, 7.8], "600 K": [0.025, 0.24, 1.9, 6.5], "900 K": [0.011, 0.11, 0.96, 4.9]}, "conductivity_over_relaxation_time_by_axis_1e18_per_ohm_m_s": {"a": {"300 K": [0.041, 0.39, 2.8, 5.0], "600 K": [0.021, 0.2, 1.5, 4.7], "900 K": [0.0089, 0.088, 0.76, 3.6]}, "b": {"300 K": [0.039, 0.37, 2.5, 6.1], "600 K": [0.02, 0.19, 1.5, 5.2], "900 K": [0.0088, 0.087, 0.76, 4.0]}, "c": {"300 K": [0.058, 0.57, 4.4, 12], "600 K": [0.033, 0.32, 2.6, 9.7], "900 K": [0.015, 0.15, 1.4, 7.2]}}, "fermi_level_above_the_conduction_band_bottom_eV": {"300 K": [-0.06, 0.01, 0.11, 0.25], "600 K": [-0.2, -0.08, 0.05, 0.21], "900 K": [-0.4, -0.23, -0.04, 0.16]}, "conductivity_mass_in_electron_masses": {"300 K": [0.61, 0.64, 0.87, 3.6], "600 K": [1.1, 1.2, 1.5, 4.3], "900 K": [2.6, 2.6, 2.9, 5.7]}, "seebeck_mass_in_electron_masses": {"300 K": [0.53, 0.53, 0.56, 1.5], "600 K": [0.7, 0.7, 0.78, 1.2], "900 K": [1.0, 1.0, 1.0, 1.2]}, "highest_power_factor_over_relaxation_time_1e10_W_per_m_K2_s": {"300 K": 2.5, "600 K": 5.3, "900 K": 6.9}, "doping_at_that_power_factor_per_cm3": {"300 K": 3e+19, "600 K": 1e+20, "900 K": 3e+20}, "seebeck_coefficient_at_that_power_factor_microvolt_per_K": {"300 K": -151, "600 K": -164, "900 K": -178}, "gap_of_these_bands_eV": 3.05}, "ground_state": {"method": "r²SCAN+rVV10", "program": "dft", "energy_above_hull_meV_per_atom": 20, "magnetic_order": "none"}, "notes_on_the_results": {"notes": ["The bands have a gap of 3.05 eV, against a gap of 3.07 eV without spin–orbit coupling.", "Within 0.3 eV of their bottom, the conduction bands have minima at Γ (one valley) and at the zone-boundary point k = (0, 1, 0) (one valley, 0.26 eV higher). Here k is in the reciprocal axes of the conventional cell. Valleys with a barrier of under 15 meV between them count as one. Where two bands cross, the interpolation can make the crossing look like a valley.", "The sums count the calculated bands' states within 1.2 eV of the band edges, with BoltzTraP2's limit on the Fermi function's argument (fd._FD_XMAX) set to 60. For the second set, our script finds the mean squared velocity at each energy in bins of 0.005 meV, on up to eight randomly shifted k-meshes.", "BoltzTraP2 interpolated the bands from 284 k-points that symmetry leaves distinct, and misses further points near the edges by about 2 meV. The crystal's lattice planes lie up to 10.0 Å apart, so each k-point near a band edge was put on a line of 12 across the zone, at right angles to those planes. As a check, the sums were repeated with lines of half as many, and with a Fourier series that is smoother from one line to the next, each time with other random shifts. That changes the given tables of Seebeck coefficients and conductivities by 2% or less, with a coefficient's size taken as at least 86 μV/K and at most 500."]}, "run_times": {"this_property": ["r²SCAN single point, 2 runs (14 atoms): 14 s (32 k-points) and 26 s (108 k-points) on 4 vCPUs (AMD EPYC).", "r²SCAN single point with band energies (14 atoms, 32 k-points, bands at 55 k-points): 16 s on 16 vCPUs (AMD EPYC).", "r²SCAN single point with band energies (14 atoms, 32 k-points, bands at 15 k-points): 21 s on 4 vCPUs (AMD EPYC).", "r²SCAN+SOC single point with band energies, 4 runs (14 atoms, 32 k-points): from 28 s (bands at 18 k-points) to 3.5 min (bands at 182 k-points) on 16 vCPUs, summing to 6.1 min.", "BoltzTraP2, band interpolation and Boltzmann transport, 3 runs (14 atoms, 28 bands): from 27 s (284 irreducible k-points) to 29 s (165 irreducible k-points) on 4 vCPUs (AMD EPYC), summing to 85 s.", "BoltzTraP2, band interpolation and search for valleys (14 atoms, 28 bands, 108 irreducible k-points): 4 s on 4 vCPUs (AMD EPYC).", "Together these used 1.9 vCPU-hours."]}}